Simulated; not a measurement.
{"formula": "Sr2LaSbO6", "space_group": "R-3", "property": "relaxed structure and formation energy", "method": {"name": "r²SCAN", "program": "dft", "known_error": "On oxides and halides in our tests, it missed measured formation enthalpies by 0.07 eV per atom and volumes by 1% on average. Its competing phases and elements may have used one too. Put on one zero, their energies agreed within 0.13 meV per atom in nine of ten, but about one magnetic run in fifty ended in another state."}, "notes": ["A learned potential took the relaxation's first steps, and DFT finished it. No distortion of lower symmetry was looked for, except any that an order of spins or orbitals brings, so the crystal may be unstable against one.", "The values with spin–orbit coupling rest on a further run, with no atom moved. All the others leave it out.", "The hull is built from a list of measured and predicted phases of these elements, in the same method. Most of those were relaxed by a learned potential and then loosely by DFT, which in a few left the potential's cell as it was.", "Through its 9 O, Sr shares faces with 1 La and 1 Sb, edges with 6 Sr, 3 La and 3 Sb, and corners with 6 Sr. Through its 6 O, La shares faces with 2 Sr, edges with 6 Sr, and corners with 6 Sb. Through its 6 O, Sb shares faces with 2 Sr, edges with 6 Sr, and corners with 6 La.", "The gap in r²SCAN is typically 20 to 30% too narrow, by our tests."], "values": {"formation_energy_eV_per_atom": -2.839, "energy_above_hull_meV_per_atom": 12, "cohesive_energy_eV_per_atom": 5.55, "band_gap_eV": 4.64, "gap_is_direct": false, "least_direct_gap_eV": 4.9, "density_g_per_cm3": 5.8, "volume_Å3_per_atom": 15.23, "magnetic_order": "none", "formation_energy_with_spin_orbit_eV_per_atom": -2.836, "band_gap_with_spin_orbit_eV": 4.63, "least_direct_gap_with_spin_orbit_eV": 4.91, "dimensions_of_bonding": 3, "is_polar": false, "nearest_neighbours_Å": {"Sb–O": 2.0, "La–O": 2.38, "Sr–O": 2.52}, "neighbours": {"Sr": "9 O (3 at 2.52, 3 at 2.78 and 3 at 3.25 Å) [3 more O at 3.57 Å]", "La": "6 O at 2.38 Å [LaO₆ octahedron, angles 84 to 96°]", "Sb": "6 O at 2.00 Å [SbO₆ octahedron]", "O": "1 Sb at 2.00 Å, 1 La at 2.38 Å and 3 Sr (1 at 2.52, 1 at 2.78 and 1 at 3.25 Å)"}, "shortest_distances_of_other_pairs_Å": {"Sr–Sb": 3.41, "Sr–La": 3.65}, "lowest_mixture_of_other_formulas": [{"formula": "Sr5La6Sb4O24", "space_group": "C2/c", "share_of_atoms": 0.557, "formation_energy_eV_per_atom": -2.934, "structure_is_by_analogy": true}, {"formula": "Sr6Sb2O11", "space_group": "P1", "share_of_atoms": 0.407, "formation_energy_eV_per_atom": -2.655, "structure_is_by_analogy": true}, {"formula": "La2O3", "space_group": "P-3m1", "share_of_atoms": 0.036, "formation_energy_eV_per_atom": -3.683, "structure_is_from": "the Materials Project"}], "energy_above_that_mixture_meV_per_atom": 8}, "measured": ["Measured on Sr2LaSbO6 (cubic, Fm-3m): density 5.91 g/cm³."], "structure": {"cell": {"a": 6.062, "c": 14.357}, "sites": [["Sr", "6c", 0, 0, 0.2623], ["La", "3a", 0, 0, 0], ["Sb", "3b", 0, 0, 0.5], ["O", "18f", 0.0404, 0.433, 0.2475]], "relaxed_in": "r²SCAN", "before_relaxation": {"source": "a calculated one from the Open Quantum Materials Database", "space_group": "R-3", "cell": {"a": 6.057, "c": 14.369}, "sites": [["Sr", "6c", 0, 0, 0.2627], ["La", "3a", 0, 0, 0], ["Sb", "3b", 0, 0, 0.5], ["O", "18f", 0.0377, 0.4317, 0.248]]}}, "notes_on_the_results": {"notes": ["The formation energy is relative to fcc Sr (ferromagnetic in r²SCAN, unlike the real metal; the moments lower that metal by about 8 meV per Sr atom), double hcp La, rhombohedral Sb and O₂ molecules.", "The crystal lies 12 meV per atom above another structure of this formula, one from the Materials Project in space group P2_1/c. That structure has a formation energy of −2.852 eV per atom and 15.1 Å³ per atom, and is listed with 20 atoms in its primitive cell. On its own mesh of k-points, that structure's gap is 4.5 eV in r²SCAN. The Materials Project or the COD lists a sample in that space group.", "No moments survive from a start with parallel spins.", "The band gap is indirect, from the zone-boundary point k = (0.5, 0, 0.5) to Γ. The least direct gap lies at Γ. Here k is in the reciprocal axes of the conventional cell."]}, "run_times": {"relaxation_and_ground_state": ["The learned potential PET-MAD, first guess at the structure, which DFT may not use (10 atoms): 12 s on 4 vCPUs (AMD EPYC).", "r²SCAN single point, 3 runs (10 atoms): from 8 s (50 k-points) to 13 s (7×7×7 k-mesh) on 4 vCPUs (AMD EPYC), summing to 30 s.", "r²SCAN relaxation (10 atoms, 4×4×4 k-mesh, 4 steps): 10 s on 4 vCPUs (AMD EPYC).", "r²SCAN single point with band energies, 2 runs (10 atoms, 4×4×4 k-mesh): 11 s (bands at 47 k-points) and 15 s (bands at 81 k-points) on 4 vCPUs (AMD EPYC).", "r²SCAN+SOC single point with band energies (10 atoms, 50 k-points, bands at 9 k-points): 9 s on 4 vCPUs (AMD EPYC).", "Together these used 5.8 vCPU-minutes."]}}